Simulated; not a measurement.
{"formula": "CsAlThS4", "space_group": "P2_1/m", "property": "effective masses", "method": {"name": "r²SCAN+rVV10 without spin–orbit coupling or phonons, as the bare bands' conductivity masses, averaged over each edge's carriers at 300 K", "program": "The DFT code and BoltzTraP2 26.3.1", "known_error": "We have no test on the bands of thorium, whose masses depend strongly on the functional."}, "notes": ["A carrier's mass is the harmonic mean over directions.", "The distance to the next band is the least at one k-point, among the states within 0.1 eV of the edge.", "Values are capped at 50 mₑ. A heavier mass is only rough, and the interpolation's noise can make it far too light.", "In reality an actinide's 5f bands are much changed by spin–orbit coupling and by correlation, which are left out, so the figures for any edge that is made of them are only a rough guide.", "Coordinates of k are in the reciprocal axes of the conventional cell.", "The remaining notes are on the crystal's structure and ground state.", "The gap in r²SCAN+rVV10 is typically 20 to 30% too narrow, by our tests."], "caution": "Some of these results are doubtful; see the notes after them.", "structure": {"cell": {"a": 6.553, "b": 6.673, "c": 9.432, "beta": 109.37}, "sites": [["Cs", "2e", 0.2381, 0.25, 0.4416], ["Al", "2e", 0.7167, 0.25, 0.8314], ["Th", "2e", 0.267, 0.25, 0.9493], ["S", "2e", 0.9155, 0.25, 0.6828], ["S", "2e", 0.9328, 0.25, 0.0713], ["S", "4f", 0.4842, 0.5061, 0.8026]], "relaxed_in": "r²SCAN+rVV10", "starting_structure": "a calculated one from the Alexandria database"}, "values": {"electron_mass_mₑ": 1.8, "electron_masses_by_direction_mₑ": {"along b": 1.3, "at 7° from a": 1.4, "at 7° from the normal to the ab plane": 7.0}, "electron_density_of_states_mass_mₑ": 2.6, "effective_density_of_conduction_states_at_300_K_per_cm3": 1e+20, "conduction_bottom_at": "near k = (0.42, 0, −0.13)", "distance_to_the_next_conduction_band_eV": 0.29, "hole_mass_mₑ": 0.79, "hole_masses_by_direction_mₑ": {"along b": 0.29, "along a": 3.0, "normal to the ab plane": "over 50"}, "hole_density_of_states_mass_mₑ": 2.3, "effective_density_of_valence_states_at_300_K_per_cm3": 8.5e+19, "valence_top_at": "Γ", "distance_to_the_next_valence_band_eV": 0.34}, "ground_state": {"method": "r²SCAN+rVV10", "program": "dft", "energy_above_hull_meV_per_atom": 40, "magnetic_order": "none"}, "notes_on_the_results": {"notes": ["Holes, whose edge lies at Γ: 0.29 mₑ along b, 2.96 along a and 110 normal to the ab plane, with a harmonic mean of 0.79. Their density-of-states mass, with all bands and valleys, is 2.26 mₑ. At the edge's own wavevector, the next band lies 0.51 eV lower. Among the states within 0.1 eV of the edge, that vertical distance falls to about 0.34 eV.", "HSE06 puts the conduction bottom at zone-boundary point k = (0.5, 0, 0), so the electrons' masses may differ from these."]}, "run_times": {"this_property": ["r²SCAN+rVV10 single point with band energies, 6 runs (14 atoms, 24 k-points): from 13 s (bands at 48 k-points) to 44 s (bands at 320 k-points) on 16 vCPUs (Intel Xeon), summing to 2.4 min.", "r²SCAN+rVV10 single point with band energies (14 atoms, 24 k-points, bands at 1 k-point): 12 s on 4 vCPUs (Intel Xeon).", "BoltzTraP2, band interpolation and Boltzmann transport (14 atoms, 4 bands, 720 irreducible k-points): 35 s on 4 vCPUs (Intel Xeon).", "Together these used 42 vCPU-minutes."]}}